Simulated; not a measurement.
{"formula": "Gd3CuGeS7", "space_group": "P6_3", "property": "effective masses", "method": {"name": "r²SCAN without spin–orbit coupling or phonons, as the bare bands' conductivity masses, averaged over each edge's carriers at 300 K", "program": "The DFT code and BoltzTraP2 26.3.1", "known_error": "We have no test on magnets, whose masses depend strongly on the functional."}, "notes": ["A carrier's mass is the harmonic mean over directions.", "The distance to the next band is the least at one k-point, among the states within 0.1 eV of the edge.", "The masses are averaged over magnetic domains.", "A density-of-states mass is that of one band with both spins which would hold as many carriers.", "Spin–orbit coupling on its heavy atoms can change the masses markedly.", "The moments are held in their order, which a real crystal may have lost at 300 K. Another order, even of nearly the same energy, can halve or double a heavy mass.", "Coordinates of k are in the reciprocal axes of the conventional cell.", "The remaining notes are on the crystal's structure and ground state.", "The gap in r²SCAN is typically 20 to 30% too narrow, by our tests.", "r²SCAN can choose the wrong magnetic order, or give one to a crystal that really has none."], "caution": "Some of these results are doubtful; see the notes after them.", "values": {"electron_mass_mₑ": 1.7, "electron_masses_by_direction_mₑ": {"in the ab plane": 2.1, "along c": 1.2}, "electron_density_of_states_mass_mₑ": 2.1, "effective_density_of_conduction_states_at_300_K_per_cm3": 7.7e+19, "conduction_bottom_at": "near k = (0, 0, 0.34)", "distance_to_the_next_conduction_band_of_its_spin_eV": 0.07, "distance_to_the_conduction_bottom_of_the_other_spin_eV": 0.01, "hole_mass_mₑ": 1.4, "hole_masses_by_direction_mₑ": {"in the ab plane": 1.1, "along c": 4.3}, "hole_density_of_states_mass_mₑ": 1.7, "effective_density_of_valence_states_at_300_K_per_cm3": 5.4e+19, "valence_top_at": "near k = (0, 0, 0.29)", "distance_to_the_next_valence_band_of_its_spin_eV": 0.0, "distance_to_the_valence_top_of_the_other_spin_eV": 0.04}, "structure": {"cell": {"a": 9.96, "c": 5.824}, "sites": [["Gd", "6c", 0.1315, 0.3573, 0], ["Cu", "2a", 0, 0, 0.0496], ["Ge", "2b", "1/3", "2/3", 0.417], ["S", "2b", "1/3", "2/3", 0.7921], ["S", "6c", 0.0961, 0.2555, 0.533], ["S", "6c", 0.1008, 0.58, 0.2601]], "relaxed_in": "r²SCAN", "starting_structure": "a calculated one from the Materials Project"}, "ground_state": {"method": "r²SCAN", "program": "dft", "energy_above_hull_meV_per_atom": 0, "magnetic_order": "ferrimagnetic", "kind_of_order_is_decided_in_this_method": false}, "notes_on_the_results": {"notes": ["HSE06 puts the conduction bottom at K, so the electrons' masses may differ from these.", "The remaining notes are on the crystal's structure and ground state.", "The magnetic order is undecided, since the lowest states are too close to rank with confidence."]}, "run_times": {"this_property": ["r²SCAN single point with band energies, 11 runs (24 atoms, 128 k-points, spin-polarised): from 73 s (bands at 1 k-point) to 3.8 min (bands at 160 k-points) on 16 vCPUs (AMD EPYC), summing to 32 min.", "BoltzTraP2, band interpolation and Boltzmann transport (24 atoms, 53 bands, 707 irreducible k-points): 76 s on 4 vCPUs (Intel Xeon).", "Together these used 8.6 vCPU-hours."]}}